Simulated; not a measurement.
{"subject": "a clean grain boundary", "material": "Ta (bcc)", "boundary": "Σ3 (33-2)/(-1 -1 14)[1-10] asymmetric tilt boundary", "method": "Plane-wave PAW DFT in our DFT code, at 0 K, without vibrations or spin–orbit coupling. The cell is a periodic bicrystal of 116 atoms, with two equivalent boundaries about 14 Å apart. r²SCAN relaxed its atoms (to 0.01 eV/Å, from a shaken start in place of the program's test for saddles) and its third vector, with the other two held at r²SCAN's bulk lattice. The boundary's energy is the bicrystal's excess over the perfect crystal, on the same k-points in the plane. The work of separation is the energy to part one boundary into two faces in the same repeat, so it has no plastic work and no larger reconstruction. The faces are as the cut leaves them, and may keep part of the boundary. r²SCAN relaxed the faces on a coarser mesh, and their energy is on the bicrystal's. The values in PBEsol and RPBE are single points on r²SCAN's structures, scaled evenly to each method's own bulk volume. The bicrystal's mesh has 48 k-points, a Gaussian smearing of 0.15 eV is extrapolated to none, and the smooth cutoff's middle is 450 eV in r²SCAN, 450 eV in PBEsol and 450 eV in RPBE. The search for lower electronic states was on for these energies.", "search": "Potentials only proposed the structures. 1,190 trials, many with annealing, varied the grains' slide and the boundary's number of atoms, in repeats of up to 2 coincidence cells. Most ran on the learned potential NEP89, and the learned potential PET-MAD ranked the best. The first two searches, which were independent, ended on the same energy. r²SCAN relaxed 5 candidates, and this is the lowest that ended soundly, or the simplest within 0.003 J/m² plus 0.7% of it. The cut is the weakest that the potential found among 98 flat and wavy ones, with the two weakest compared in r²SCAN.", "lab_check": "This sort missed its lab check, of clean boundaries in metals. The median of three of our higher-energy boundaries stood for a polycrystal. The energies were measured hot, and ours are at 0 K. Works of separation are unchecked.", "our_tests": "These are of samples from all our crystals. Of 62 boundaries searched again, about three times as long and from other seeds, 4 fell by 3 to 5% in energy and no other by over 1%. In 30, grains 1.7 times as thick changed the energy by 1.3% on average (at most 6.5%), and the excess volume by 0.03 Å (10% of its mean). Relaxing 13 again, with no symmetry and the program's own tolerances and test for saddles, left 12 within 0.5%, while one grain of the other transformed. On six, VASP's r²SCAN was within 3% of our DFT code's in the work of separation, and in the energy within 4%, or 0.003 J/m² for a twin of 0.02.", "geometry": {"disorientation_deg": 60.0, "lower_grain's_directions": {"x": "[1-10]", "y": "[-1-1-3]"}, "r²SCAN_lattice_constants_A": [3.305, 3.305, 3.305], "in_series": ["the misorientation of the (111) twin, on other planes through [1-10], at 60.5° (the plane's inclination to (111))"]}, "boundary_energy_J_m2": {"r²SCAN": 0.793, "PBEsol": 0.821, "RPBE": 0.748}, "work_of_separation_J_m2": {"r²SCAN": 4.9, "PBEsol": 5.02, "RPBE": 4.22}, "agreement": "The methods agree on the sign of the boundary's energy, and span 9% of r²SCAN's value. The methods agree on the sign of the work of separation, and span 16% of r²SCAN's value.", "r²SCAN_plain_faces": {"about": "r²SCAN relaxed the perfect crystal's slab, 14 Å thick or more and in its smallest repeat, at the flat cut on this plane that the potential found weakest. Where the grains' planes differ, it's the mean of their two slabs. The work to those faces is the work of that cleaving less the boundary's energy.", "work_of_cleaving_the_perfect_crystal_J_m2": 5.69, "work_of_separation_to_those_faces_J_m2": 4.89}, "r²SCAN_form": {"about": "A bond joins atoms within 3.99 Å. An atom is disturbed if its nearest shells, of twelve or more atoms, lie, as a root mean square, over a tenth of the shortest bond from their places in either grain. A hole's radius is the distance from its middle to the nearest nucleus. Counts are for one boundary.", "excess_volume_A3_per_A2": 0.08, "repeat_in_coincidence_cells": 1, "repeat's_area_A2": 76.8, "the_boundary's_plane_is": "no mirror or glide plane", "disturbed_atoms_per_nm2": 20.8, "net_bonds_missing_per_nm2": 0.0, "bonds_cut_in_separation_per_nm2": 59.9, "shortest_distances_A": {"bicrystal": {"Ta–Ta": 2.55}, "bulk": {"Ta–Ta": 2.86}}, "roomiest_hole's_radius_A": {"bicrystal": 2.03, "bulk": 1.85}}, "r²SCAN_sites": {"about": "The 12 most disturbed of the boundary's unlike sites, and then the bulk's.", "columns": ["element", "height_over_the_boundary_A", "in_each_repeat", "bonds", "shortest_bond_A", "mean_bond_A", "voronoi_volume_A3", "bader_charge_e"], "rows": [["Ta", -0.15, 1, 12, 2.55, 2.95, 17.1, -0.32], ["Ta", -0.82, 1, 12, 2.58, 2.95, 17.1, -0.31], ["Ta", 0.57, 1, 14, 2.58, 3.09, 17.5, -0.18], ["Ta", 0.18, 1, 14, 2.81, 3.06, 18.5, 0.12], ["Ta", 0.5, 1, 16, 2.78, 3.23, 19.7, 0.0], ["Ta", 1.3, 1, 13, 2.55, 3.01, 17.3, -0.18], ["Ta", -0.54, 1, 14, 2.83, 3.05, 18.3, 0.12], ["Ta", 0.86, 1, 14, 2.81, 3.08, 19.0, 0.18], ["Ta", -0.42, 1, 15, 2.81, 3.18, 19.5, 0.01], ["Ta", 1.99, 1, 13, 2.64, 3.0, 17.5, -0.11], ["Ta", 1.56, 1, 14, 2.81, 3.08, 19.1, 0.17], ["Ta", 1.26, 1, 16, 2.79, 3.23, 19.5, 0.04], ["Ta", "bulk", null, 14, 2.86, 3.05, 18.0, 0.0]]}, "r²SCAN_other_forms": [{"repeat_in_coincidence_cells": 2, "boundary_energy_J_m2": 0.826, "excess_volume_A3_per_A2": 0.09}, {"repeat_in_coincidence_cells": 2, "boundary_energy_J_m2": 0.839, "excess_volume_A3_per_A2": 0.1}], "r²SCAN_structure": {"about": "The relaxed bicrystal, in Cartesian Å. One boundary lies at z = 13.70, and the other at about -1.", "cell": [[4.674, 0.0, 0.0], [0.0, 16.441, 0.0], [0.0, -4.186, 27.395]], "atoms": ["Ta 1.17 14.79 0.33", "Ta 1.17 3.76 0.44", "Ta 1.17 9.09 0.49", "Ta 3.51 10.73 1.12", "Ta 3.51 16.12 1.15", "Ta 3.51 5.28 1.16", "Ta 1.17 6.70 1.81", "Ta 1.17 1.26 1.83", "Ta 1.17 12.26 1.90", "Ta 3.51 8.21 2.52", "Ta 3.51 13.70 2.53", "Ta 3.51 2.77 2.63", "Ta 1.17 15.19 3.23", "Ta 1.17 9.71 3.25", "Ta 1.17 4.24 3.26", "Ta 3.51 11.20 3.94", "Ta 3.51 0.24 3.95", "Ta 3.51 5.73 3.96", "Ta 1.17 7.24 4.64", "Ta 1.17 12.70 4.66", "Ta 1.17 1.73 4.67", "Ta 3.51 14.21 5.35", "Ta 3.51 8.71 5.37", "Ta 3.51 3.24 5.38", "Ta 1.17 10.20 6.05", "Ta 1.17 -0.75 6.08", "Ta 1.17 4.74 6.08", "Ta 3.51 11.70 6.76", "Ta 3.51 0.75 6.76", "Ta 3.51 6.24 6.79", "Ta 1.17 13.20 7.46", "Ta 1.17 7.73 7.47", "Ta 1.17 2.23 7.49", "Ta 3.51 14.71 8.17", "Ta 3.51 3.74 8.18", "Ta 3.51 9.21 8.20", "Ta 1.17 10.71 8.88", "Ta 1.17 -0.24 8.89", "Ta 1.17 5.24 8.90", "Ta 3.51 12.20 9.58", "Ta 3.51 6.73 9.59", "Ta 3.51 1.25 9.61", "Ta 1.17 13.67 10.21", "Ta 1.17 2.74 10.31", "Ta 1.17 8.23 10.32", "Ta 3.51 4.18 10.94", "Ta 3.51 -1.26 11.01", "Ta 3.51 9.74 11.02", "Ta 1.17 11.16 11.68", "Ta 1.17 0.32 11.69", "Ta 1.17 5.71 11.72", "Ta 3.51 7.35 12.35", "Ta 3.51 12.68 12.40", "Ta 3.51 1.65 12.51", "Ta 1.17 14.42 12.87", "Ta 1.17 3.22 13.15", "Ta 1.17 8.60 13.28", "Ta 3.51 5.06 13.55", "Ta 3.51 10.23 13.88", "Ta 3.51 -1.29 14.19", "Ta 1.17 12.25 14.27", "Ta 1.17 0.77 14.56", "Ta 1.17 5.64 14.95", "Ta 3.51 2.96 15.00", "Ta 3.51 7.78 15.26", "Ta 1.17 10.03 15.69", "Ta 3.51 12.47 15.78", "Ta 1.17 -1.68 15.95", "Ta 3.51 0.61 16.27", "Ta 1.17 3.00 16.49", "Ta 3.51 5.34 16.67", "Ta 1.17 7.62 16.96", "Ta 3.51 9.96 17.22", "Ta 1.17 12.31 17.42", "Ta 3.51 -1.83 17.61", "Ta 1.17 0.48 17.87", "Ta 3.51 2.82 18.11", "Ta 1.17 5.16 18.32", "Ta 3.51 7.46 18.58", "Ta 1.17 9.78 18.86", "Ta 3.51 12.13 19.07", "Ta 1.17 -1.99 19.27", "Ta 3.51 0.29 19.53", "Ta 1.17 2.65 19.74", "Ta 3.51 4.99 19.97", "Ta 1.17 7.27 20.26", "Ta 3.51 9.60 20.49", "Ta 1.17 11.96 20.70", "Ta 3.51 -2.19 20.96", "Ta 1.17 0.13 21.17", "Ta 3.51 2.48 21.38", "Ta 1.17 4.80 21.66", "Ta 3.51 7.10 21.91", "Ta 1.17 9.44 22.12", "Ta 3.51 11.78 22.37", "Ta 1.17 -2.35 22.62", "Ta 3.51 -0.05 22.81", "Ta 1.17 2.30 23.01", "Ta 3.51 4.63 23.28", "Ta 1.17 6.92 23.56", "Ta 3.51 9.26 23.74", "Ta 1.17 11.65 23.97", "Ta 3.51 -2.51 24.28", "Ta 1.17 -0.21 24.45", "Ta 3.51 2.23 24.55", "Ta 1.17 4.48 24.98", "Ta 1.17 9.30 25.24", "Ta 3.51 6.62 25.28", "Ta 3.51 11.49 25.68", "Ta 3.51 0.01 25.97", "Ta 1.17 -2.89 26.04", "Ta 1.17 2.02 26.36", "Ta 1.17 7.20 26.69", "Ta 3.51 3.66 26.96", "Ta 3.51 9.03 27.08", "Ta 3.51 -2.16 27.36"]}, "notes_on_the_results": {"doubts": ["In r²SCAN the cleaved cell is spin-polarised."]}, "run_times": ["search for the boundary's low forms, on the learned potential NEP89 (in LAMMPS) and the learned potential PET-MAD, 2 runs: 510 to 516 s each on 16 vCPUs (Intel Xeon).", "r²SCAN relaxation of the bulk, in our DFT code (1 atoms): 16 s on 16 vCPUs (AMD EPYC).", "r²SCAN relaxation of one form of the boundary, with single points of it and of the perfect crystal, in our DFT code, 3 runs (116 to 121 atoms): 1,021 to 4,650 s each on 16 vCPUs (Intel Xeon, Intel Xeon 6975P-C).", "r²SCAN relaxation of one form of the boundary, with single points of it and of the perfect crystal, in our DFT code, 2 runs (230 to 242 atoms): 1,795 to 2,961 s each on 32 vCPUs (AMD EPYC, Intel Xeon).", "r²SCAN single points of the bicrystal and the perfect crystal, in our DFT code, 3 runs (116 to 242 atoms): 113 to 258 s each on one H100.", "search for the weakest cut, on the learned potential PET-MAD (116 atoms): 100 s on 16 vCPUs (AMD EPYC).", "r²SCAN relaxation and single point of the cleaved cell, in our DFT code, 3 runs (60 to 116 atoms): 69 to 576 s each on one H100.", "PBEsol relaxation of the bulk, in our DFT code (1 atoms): 15 s on 16 vCPUs (AMD EPYC).", "PBEsol single points of the bicrystal and the perfect crystal, in our DFT code (116 atoms): 58 s on one H100.", "PBEsol single point of the cleaved cell, in our DFT code (116 atoms): 40 s on one H100.", "RPBE relaxation of the bulk, in our DFT code (1 atoms): 19 s on 16 vCPUs (AMD EPYC).", "RPBE single points of the bicrystal and the perfect crystal, in our DFT code (116 atoms): 50 s on one H100.", "RPBE single point of the cleaved cell, in our DFT code (116 atoms): 53 s on one H100.", "search for the perfect crystal's weakest flat cut, on the learned potential PET-MAD (20 atoms): 25 s on 8 vCPUs (AMD EPYC).", "r²SCAN relaxation and single point of the cleaved cell, in our DFT code (20 atoms): 1,979 s on 8 vCPUs (AMD EPYC)."]}